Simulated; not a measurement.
{"formula": "Rb3ZrF8", "space_group": "I-42m", "property": "magnetic ground state among collinear orders", "method": {"name": "r²SCAN", "program": "dft", "known_error": "On oxides and halides that come out as metals without a U in our tests, it told rightly whether a magnet has a net moment or is an antiferromagnet in 25 of 44, and gave moments to 32 of 38 that have no magnetic order. Its competing phases and elements may have used any of our builds. Put on one zero, their energies agreed within 0.13 meV per atom in nine of ten, but about one magnetic run in fifty ended in another state."}, "notes": ["The moments are spins alone, and a site's is that within a sphere whose radius is about 0.4 of its atom's shortest bond.", "A label such as F1 counts that element's sites, in the structure's order.", "r²SCAN can give a metal moments that are too large, or that the real one lacks, and can choose the wrong order."], "caution": "Some of these results are doubtful; see the notes after them.", "values": {"magnetic_order": "ferromagnetic", "kind_of_order_is_decided_in_this_method": false, "net_moment_μB_per_formula_unit": 1.0, "magnetisation_T": 0.054, "site_moments_μB": {"F1": 0.21, "F2": 0.05}, "spin_polarisation_at_fermi_level_percent": -100, "whole_band_gap_of_the_insulating_spin_eV": 7.38, "list_of_orders": [{"order": "parallel spins", "energy_meV_per_magnetic_atom": 0}, {"order": "spins opposed in all of the F1–F1 pairs at 3.98 Å", "energy_meV_per_magnetic_atom": 0.9}, {"order": "spins opposed in 2/3 of the F1–F1 pairs at 3.98 Å", "energy_meV_per_magnetic_atom": 3.6}, {"order": "spins opposed in 1/3 of the F1–F1 pairs at 3.98 Å", "energy_meV_per_magnetic_atom": 4.5}]}, "structure": {"cell": {"a": 6.816, "c": 9.235}, "sites": [["Rb", "2a", 0, 0, 0], ["Rb", "4d", 0, 0.5, 0.25], ["Zr", "2b", 0, 0, 0.5], ["F", "8i", 0.1183, 0.1183, 0.303], ["F", "8i", 0.2095, 0.2095, 0.551]], "relaxed_in": "r²SCAN", "starting_structure": "a calculated one from the Alexandria database"}, "ground_state": {"method": "r²SCAN", "program": "dft", "energy_above_hull_meV_per_atom": 50}, "notes_on_the_results": {"notes": ["By their coarse meshes of k-points, the list's energies can be several meV off.", "The polarisation is averaged over about 0.1 eV, and is negative since it favours the minority spin.", "The magnetic order is undecided, since the lowest states are too close to rank with confidence. One of them has opposed spins and no net moment, and the values are for another.", "This is the lowest state found from eight collinear starts. The list's distances and energies, per magnetic atom, are from rougher runs with fewer k-points, on the structure relaxed from parallel spins. With the full k-points, and relaxed only where that promised a gain, the best other state lies 0.9 meV per magnetic atom higher. The list leaves out the state without moments, which lies at +49. The atoms that count as magnetic here are half of the F.", "The ground state's Fermi level lies about 0.1 eV above a gap of about 0.5 eV, with 1 electron between them for every 12 atoms, and less than 0.1 eV below a gap of about 6.6 eV, with 1 hole between them for every 12 atoms. It is a half-metal, with its gap in the majority spin. The crystal's carriers and moments are those of holes in its anions' p bands. A functional without exact exchange spreads such holes too far, and so can a hybrid on the same symmetric structure. A real crystal would probably trap them, on single anions or in bonds between two, and not be a magnetic metal."]}}